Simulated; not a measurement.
{"formula": "AuCl", "space_group": "I4_1/amd", "property": "Seebeck coefficient against doping and temperature", "of": {"carriers": "holes"}, "method": {"name": "Boltzmann equation at a constant relaxation time, on r²SCAN's bands with spin–orbit coupling and without rVV10", "program": "The DFT code and BoltzTraP2 26.3.1", "known_error": "In our only tests with gaps over 1 eV in r²SCAN, on three oxides and TiCoSb, whose gaps reach 2.2 eV, it fell short of all 14 measured coefficients, typically by a third."}, "notes": ["BoltzTraP2 interpolated the bands from 83 k-points that symmetry leaves distinct, and misses further points near the edges by about 1 meV.", "Each mass is that of one parabolic band with as many holes and the same conductivity or Seebeck coefficient.", "The values without an axis are for grains of all orientations side by side.", "While one sign of carrier conducts, the coefficient depends on how the relaxation time changes with energy, and not on its length. The second set of values has scattering in proportion to the density of states, which in doped crystals missed measurements by more, nearly always falling short, and sometimes had the wrong sign.", "The highest power factor is sought among the dopings of 10¹⁷ to 10²¹ per cm³ that give the coefficient the carriers' own sign, and leave the Fermi level within 0.5 eV of the gap.", "Doping only moves the Fermi level in the static crystal's bands, which is crude at 10²¹ per cm³. Phonon drag and polarons are left out, and whether the crystal can be so doped or so heated isn't calculated.", "The remaining notes are on the crystal's structure and ground state.", "In our tests on compounds of Rh, Ir, Pd, Pt or Au with oxygen or a halogen, the gap in r²SCAN+rVV10 was typically 30 to 50% narrower than HSE06's, which may itself be too wide.", "With spin–orbit coupling a gap in r²SCAN+rVV10 is usually too narrow, so it needn't be nearer the real one than the gap without."], "values": {"net_doping_per_cm3": [1e+18, 1e+19, 1e+20, 1e+21], "seebeck_coefficient_microvolt_per_K": {"300 K": [429, 240, 95, 34], "600 K": [543, 347, 172, 69], "900 K": [616, 419, 233, 100]}, "seebeck_coefficient_with_scattering_by_density_of_states_microvolt_per_K": {"300 K": [355, 168, 36, -3], "600 K": [459, 264, 92, 0], "900 K": [524, 328, 143, 15]}, "seebeck_coefficient_by_axis_microvolt_per_K": {"a": {"300 K": [432, 244, 107, 50], "600 K": [565, 370, 199, 98], "900 K": [653, 457, 272, 135]}, "c": {"300 K": [429, 238, 91, 24], "600 K": [535, 339, 162, 48], "900 K": [600, 403, 215, 73]}}, "conductivity_over_relaxation_time_1e18_per_ohm_m_s": {"300 K": [0.058, 0.56, 4.3, 22], "600 K": [0.043, 0.42, 3.6, 21], "900 K": [0.033, 0.33, 3.0, 19]}, "conductivity_over_relaxation_time_by_axis_1e18_per_ohm_m_s": {"a": {"300 K": [0.021, 0.2, 1.6, 13], "600 K": [0.017, 0.17, 1.5, 13], "900 K": [0.015, 0.15, 1.4, 13]}, "c": {"300 K": [0.13, 1.3, 9.7, 40], "600 K": [0.094, 0.93, 7.8, 37], "900 K": [0.069, 0.68, 6.1, 33]}}, "undoped_seebeck_coefficient_microvolt_per_K": {"900 K": -480}, "undoped_seebeck_coefficient_with_scattering_by_density_of_states_microvolt_per_K": {"900 K": -786}, "undoped_seebeck_coefficient_by_axis_microvolt_per_K": {"a": {"900 K": -675}, "c": {"900 K": -226}}, "undoped_conductivity_over_relaxation_time_1e18_per_ohm_m_s": {"900 K": 0.00058}, "undoped_conductivity_over_relaxation_time_by_axis_1e18_per_ohm_m_s": {"a": {"900 K": 0.00049}, "c": {"900 K": 0.00076}}, "undoped_carriers_of_each_sign_per_cm3": {"900 K": 3800000000000000.0}, "fermi_level_below_the_valence_band_top_eV": {"300 K": [-0.06, 0.0, 0.1, 0.32], "600 K": [-0.2, -0.08, 0.07, 0.3], "900 K": [-0.36, -0.18, 0.01, 0.28]}, "conductivity_mass_in_electron_masses": {"300 K": [0.49, 0.51, 0.65, 1.3], "600 K": [0.66, 0.67, 0.78, 1.3], "900 K": [0.86, 0.87, 0.94, 1.5]}, "seebeck_mass_in_electron_masses": {"300 K": [0.61, 0.62, 0.73, 1.1], "600 K": [0.73, 0.74, 0.81, 1.2], "900 K": [0.86, 0.87, 0.92, 1.2]}, "highest_power_factor_over_relaxation_time_1e10_W_per_m_K2_s": {"300 K": 4.1, "600 K": 11, "900 K": 20}, "doping_at_that_power_factor_per_cm3": {"300 K": 5e+19, "600 K": 2e+20, "900 K": 5e+20}, "seebeck_coefficient_at_that_power_factor_microvolt_per_K": {"300 K": 130, "600 K": 136, "900 K": 134}, "gap_of_these_bands_eV": 1.42}, "structure": {"origin_choice": 2, "cell": {"a": 6.723, "c": 8.588}, "sites": [["Au", "8c", 0, 0, 0], ["Cl", "8e", 0, 0.25, 0.1844]], "relaxed_in": "r²SCAN+rVV10", "starting_structure": "a calculated one from the Materials Project"}, "ground_state": {"method": "r²SCAN+rVV10", "program": "dft", "energy_above_hull_meV_per_atom": 9, "magnetic_order": "none"}, "notes_on_the_results": {"notes": ["The bands have a gap of 1.42 eV, against a gap of 1.78 eV without spin–orbit coupling.", "Within 0.3 eV of their top, the valence bands have maxima at Γ (one valley).", "The undoped values hang on the gap, and the coefficient above all on the assumption that electrons and holes have the same relaxation time. At 900 K they hold only for a perfect crystal, since a real one's defects can outnumber so few carriers. At 300 and 600 K the gap is too wide for the sums to give them."]}, "run_times": {"this_property": ["r²SCAN single point, 2 runs (8 atoms): 6 s (75 k-points) and 8 s (192 k-points) on 4 vCPUs (AMD EPYC).", "r²SCAN single point with band energies, 2 runs (8 atoms, 75 k-points): 6 s (bands at 3 k-points) and 9 s (bands at 59 k-points) on 4 vCPUs (AMD EPYC).", "r²SCAN+SOC single point with band energies, 4 runs (8 atoms, 75 k-points): from 8 s (bands at 20 k-points) to 12 s (bands at 44 k-points) on 16 vCPUs (AMD EPYC), summing to 37 s.", "BoltzTraP2, band interpolation and Boltzmann transport (8 atoms, 5 bands, 83 irreducible k-points): 7 s on 4 vCPUs (AMD EPYC).", "BoltzTraP2, band interpolation and search for valleys (8 atoms, 5 bands, 83 irreducible k-points): 6 s on 4 vCPUs (AMD EPYC).", "Together these used 13 vCPU-minutes."]}}